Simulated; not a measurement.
{"formula": "MoAs2O7", "space_group": "P2_1/c", "property": "Bader charges", "method": {"name": "r²SCAN+U+rVV10 (U = 2.7 eV on Mo), with Bader's analysis of the density", "program": "our DFT code", "known_error": "In our tests on over 100 crystals, our DFT code's and VASP's mean charges of an element differed by 0.01 e in the median, and by about 0.3 e at most, in perchlorates, where our DFT code's match a calculation with all the electrons."}, "notes": ["Sites are numbered by element in the order of the structure's list, and are given only where an element's atoms differ by 0.05 e or more.", "A Bader charge is not an oxidation state: in a salt it's usually smaller, and in an alloy it also counts how the atoms share the space.", "Our own script averages the atoms' charges, and gives any maximum of the density on a bond between two like atoms of a non-metal or metalloid to those atoms.", "The remaining notes are on the crystal's structure and ground state.", "In our tests on oxides, the gap in r²SCAN with a U missed measured ones by 0.5 eV on average, and was about as often too wide as too narrow."], "values": {"mean_charges_e": {"Mo": 2.79, "As": 2.4, "O": -1.09}, "charges_of_unlike_sites_e": {"As1": 2.88, "As2": 1.93, "O1": -0.79, "O2": -1.27, "O3": -1.17, "O4": -0.81, "O5": -1.15, "O6": -1.21, "O7": -1.19}, "mean_basin_volumes_Å3": {"Mo": 9.4, "As": 11.3, "O": 15.1}}, "structure": {"cell": {"a": 7.682, "b": 4.54, "c": 16.697, "beta": 107.09}, "sites": [["Mo", "4e", 0.0652, -0.0001, 0.4007], ["As", "4e", 0.2347, 0.5397, 0.5582], ["As", "4e", 0.3974, 0.5544, 0.2864], ["O", "4e", 0.016, 0.2194, 0.6835], ["O", "4e", 0.0988, 0.2414, 0.525], ["O", "4e", 0.1585, 0.7469, 0.6254], ["O", "4e", 0.2164, 0.2263, 0.3763], ["O", "4e", 0.2516, 0.745, 0.4766], ["O", "4e", 0.4423, 0.1829, 0.2666], ["O", "4e", 0.4446, 0.0915, 0.106]], "relaxed_in": "r²SCAN+U+rVV10 (U = 2.7 eV on Mo)", "starting_structure": "a measured one from the Crystallography Open Database"}, "ground_state": {"method": "r²SCAN+U+rVV10", "program": "our DFT code", "energy_above_hull_meV_per_atom": 30, "magnetic_order": "none"}, "notes_on_the_results": {"notes": ["The remaining notes are on the crystal's structure and ground state.", "An estimate puts this formula's other structure higher. It rests on a stored DFT result in our DFT code's r²SCAN+U, shifted by a fit to the scale of our DFT code's r²SCAN+U+rVV10. Only the shift depends on a structure that a learned potential relaxed."]}, "run_times": {"this_property": ["Our DFT code, r²SCAN+U+rVV10 single point with Bader charges (40 atoms, 70 k-points): 56 s on 16 vCPUs (AMD EPYC)."]}}